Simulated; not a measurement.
{"formula": "LiHgGaCl4", "space_group": "C2/m", "property": "orbital make-up of the electronic states", "method": {"name": "r²SCAN+rVV10, with Löwdin's projections of the states", "program": "our DFT code", "known_error": "In our tests on 61 crystals, our DFT code and VASP agreed within 0.05 eV on a centre and 1 point on a share nine times in ten, but another choice of orbitals often changes a share by 10 to 60% of itself, and typically moves a centre by 0.1 eV, or by 0.3 for an early metal's d and 0.7 for a metal's p."}, "notes": ["Our DFT code projects the states on free atoms' orbitals, made orthogonal by Löwdin's method, and our own script averages over energy, so counts and shares are approximate.", "A shell's centre is the mean energy of the middle 80% of its filled states, over all its element's atoms, and its marks are the means around their 10% and 90% points. Its count includes its share of the bonds, so a formally empty shell has one too.", "Energies are from the valence-band top, and states are counted down to −17 eV. A shell may have gaps between its marks, so its centre is a mean and needn't be a level. Weight in a distant band can pull a mark far out, and the centre too.", "The shares of the highest filled and the lowest empty state are means over any states that are degenerate with them. Those within 0.3 eV can differ, since a flatter band nearby can outweigh that state.", "These states are calculated without spin–orbit coupling, which would split Hg 5d.", "The remaining notes are on the crystal's structure and ground state.", "The gap of a halide in r²SCAN+rVV10 is typically 25 to 35% too narrow, by our tests."], "caution": "Some of these results are doubtful; see the notes after them.", "structure": {"cell": {"a": 12.496, "b": 7.193, "c": 8.806, "beta": 108.81}, "sites": [["Li", "4i", 0.231, 0, 0.2478], ["Hg", "4i", 0.4504, 0, 0.7757], ["Ga", "4i", 0.135, 0, 0.7572], ["Cl", "4i", 0.0317, 0, 0.2121], ["Cl", "4i", 0.2625, 0, 0.9951], ["Cl", "8j", 0.1543, 0.2428, 0.6181]], "relaxed_in": "r²SCAN+rVV10", "starting_structure": "a calculated one from the Alexandria database"}, "values": {"filled_shells": {"Hg 5d": {"electrons_per_atom": 10.0, "centre_eV": -4.17, "lower_mark_eV": -4.4, "upper_mark_eV": -3.9}, "Ga 4s": {"electrons_per_atom": 0.8, "centre_eV": -9.61, "lower_mark_eV": -16.4, "upper_mark_eV": -7.1}, "Ga 4p": {"electrons_per_atom": 1.5, "centre_eV": null, "lower_mark_eV": null, "upper_mark_eV": -3.9}, "Cl 3p": {"electrons_per_atom": 5.5, "centre_eV": -3.37, "lower_mark_eV": -5.4, "upper_mark_eV": -2.3}}, "shares_within_0.3_eV_of_the_valence_band_top_percent": {"Cl 3p": 11, "Ga 4p": 1, "the rest": 88}, "shares_within_0.3_eV_of_the_conduction_band_bottom_percent": {"Ga 4s": 44, "Cl 3p": 30, "Ga 4p": 1, "the rest": 25}, "shares_of_the_highest_filled_state_percent": {"Cl 3p": 15, "Ga 4p": 1, "the rest": 84}, "shares_of_the_lowest_empty_state_percent": {"Ga 4s": 41, "Cl 3p": 29, "Ga 4p": 1, "the rest": 29}}, "ground_state": {"method": "r²SCAN+rVV10", "program": "our DFT code", "energy_above_hull_meV_per_atom": 98, "magnetic_order": "none"}, "notes_on_the_results": {"notes": ["Part of Ga 4p lies far down, among the s bands, which pull its lower mark down to −16.5 eV, and can pull its centre too, which comes out at −8.62 eV, so neither is given as a value.", "The rest of the states lies in shells that aren't named, such as most elements' outer s, or in no orbital, as between the atoms. At the valence-band top it is so large that the named shells are a poor description. Most metals' empty p shells aren't projected on, so their neighbours' counts and shares take in part of that weight."]}, "run_times": {"this_property": ["Our DFT code, r²SCAN+rVV10 single point with density of states (14 atoms, 75 k-points, 700-point k-mesh for the density of states): 60 s on 16 vCPUs (Intel Xeon)."]}}